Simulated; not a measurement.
{"formula": "Al2BiSb", "space_group": "I-42d", "property": "refractive index and optical absorption", "method": {"name": "r²SCAN with spin–orbit coupling, by independent particles, with the shift that would give HSE06's gap without the coupling, and without excitons, local fields or phonons", "program": "dft", "known_error": "In our tests it missed 15 measured gaps of compounds of Tl, Pb or Bi by 0.4 eV on average, mostly too low, and eight refractive indices were 4% too high."}, "notes": ["Each transition is smeared by 0.1 eV, which limits how well an onset is placed.", "The remaining notes are on the crystal's structure and ground state.", "The ground state's two gaps alone don't show whether spin–orbit coupling has inverted the bands.", "Without spin–orbit coupling, the gap in r²SCAN+rVV10 of a compound of Pb, Bi or Po can be far wider than the real one, as it is in PbTe and Bi₂Te₃.", "With spin–orbit coupling a gap in r²SCAN+rVV10 is usually too narrow, unless the bands are inverted, so it needn't be nearer the real one than the gap without."], "values": {"refractive_index_at_long_wavelengths": 3.48, "electronic_permittivity": 12.1, "refractive_index_at_589_nm": 4.4, "refractive_index_at_589_nm_by_polarisation": {"across c": 4.42, "along c": 4.37}, "birefringence_at_long_wavelengths": 0.006, "birefringence_at_589_nm": 0.049, "abbe_number": null, "onset_of_direct_absorption_at_1_per_μm_eV": 1.05, "onset_above_band_gap_eV": 0.16, "onset_of_direct_absorption_at_10_per_μm_eV": 1.94, "direct_absorption_at_589_nm_per_μm": 25, "efficiency_of_an_ideal_solar_cell_0.5_μm_thick_by_direct_absorption_percent": 24.8}, "structure": {"cell": {"a": 6.247, "c": 12.489}, "sites": [["Al", "8d", 0.2591, 0.25, 0.125], ["Bi", "4a", 0, 0, 0], ["Sb", "4b", 0, 0, 0.5]], "relaxed_in": "r²SCAN+rVV10", "starting_structure": "a calculated one from the Alexandria database"}, "ground_state": {"method": "r²SCAN+rVV10", "program": "dft", "energy_above_hull_meV_per_atom": 14, "magnetic_order": "none"}, "notes_on_the_results": {"notes": ["Every transition is moved up by 0.16 eV, which without the coupling would make the least direct gap 1.27 eV, as in HSE06. The coupling narrows r²SCAN's least direct gap by 0.38 eV, to 0.73 eV, which the shift makes 0.89 eV. It narrows r²SCAN's band gap by 0.38 eV, and the same change turns the 1.27 eV in HSE06 into 0.89 eV.", "Up to 8 eV, the mean ε₂, smoothed, has a peak of 23 at 3.9 eV.", "Light of 589 nm lies above the direct gap, so the index there is the real part of a complex one, which we haven't tested and which can change fast with the wavelength. The mean index doesn't rise from 656 nm to 486, where it is 4.44 and 4.10, so it has no Abbe number.", "Sunlight (AM1.5G) offers 52.1 mA/cm² above the band gap of 0.89 eV, of which a film 500 nm thick on a mirror, with no reflection at its front, absorbs 45.0. With only the radiative loss of a perfect absorber with that gap, a film's efficiency would be 24.8%.", "Without the coupling, by the same functional and shift, absorption would reach 1 per μm at 1.38 eV, which is 0.11 eV above its band gap of 1.27 eV; at 589 nm the absorption would be 5.5 per μm and the index 4.43; a film's efficiency would be 29.3%."]}, "run_times": {"this_property": ["r²SCAN single point, 2 runs (8 atoms): 5 s (36 k-points) and 8 s (147 k-points) on 4 vCPUs (AMD EPYC).", "r²SCAN single point with band energies, 2 runs (8 atoms, 36 k-points): 6 s (bands at 14 k-points) and 10 s (bands at 49 k-points) on 4 vCPUs (AMD EPYC).", "HSE06 single point with band energies (8 atoms, 75 k-points, bands at 3 k-points): 32 s on 16 vCPUs (AMD EPYC).", "r²SCAN+SOC single point with band energies (8 atoms, 36 k-points, with a search for the band edges over many further k-points): 9 s on 16 vCPUs (AMD EPYC).", "r²SCAN+SOC single point with independent-particle optics (8 atoms, 147 k-points, 9,408-point k-mesh for the optics, 88 empty bands): 15 min on 32 vCPUs (AMD EPYC).", "r²SCAN single point with independent-particle optics (8 atoms, 147 k-points, 9,408-point k-mesh for the optics, 44 empty bands): 3.4 min on 16 vCPUs (AMD EPYC).", "r²SCAN single point with independent-particle optics (8 atoms, 75 k-points, 44 empty bands): 51 s on 4 vCPUs (AMD EPYC).", "Together these used 9.2 vCPU-hours."]}}